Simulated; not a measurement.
{"formula": "BaMnNpO5", "space_group": "C2/c", "property": "band gap", "method": {"name": "HSE06, without phonons or spin–orbit coupling", "program": "dft", "known_error": "We have no test on such magnets, and in our tests on four magnetic dioxides of actinides HSE06 missed the measured gap by 0.3 eV on average."}, "notes": ["The least direct gap is taken within one spin.", "Spin–orbit coupling, which is left out, splits a partly filled f shell, and may change this gap markedly.", "Coordinates of k are in the reciprocal axes of the conventional cell.", "The remaining notes are on the crystal's structure and ground state.", "A partly filled 5f shell has several states in r²SCAN, and a calculation can end in one that is up to 0.1 eV per atom above the lowest, with another gap and another ranking of the magnetic orders.", "The ground state's moments on neptunium are the spins alone, without the orbital moments that spin–orbit coupling brings. The real moments on neptunium, and their order, may be quite different, or they may vanish.", "r²SCAN puts the filled 5f levels of neptunium too high and the empty ones too low, so the real gap may be much wider than r²SCAN's, as it was by 1.5 to 2 eV in our tests of three dioxides.", "r²SCAN+U can choose the wrong magnetic order, or give one to a crystal that really has none."], "caution": "The crystal's structure or ground state is in some doubt; see the notes after the results.", "structure": {"cell": {"a": 7.332, "b": 9.915, "c": 8.071, "beta": 114.5}, "sites": [["Ba", "4e", 0, 0.3291, 0.25], ["Mn", "4e", 0, 0.6908, 0.25], ["Np", "4a", 0, 0, 0], ["O", "4e", 0, 0.0629, 0.25], ["O", "8f", 0.09, 0.1947, 0.5902], ["O", "8f", 0.2084, 0.4441, 0.9068]], "relaxed_in": "r²SCAN+U (U = 1.7 eV on Mn)", "starting_structure": "a calculated one from the Alexandria database"}, "values": {"band_gap_eV": 2.39, "gap_type": "indirect", "valence_top_at": "zone-boundary point k = (0, 1, 0)", "conduction_bottom_at": "Γ", "least_direct_gap_eV": 2.56, "least_direct_gap_at": "zone-boundary point k = (0, 1, 0)", "band_gap_with_spin_orbit_eV": null, "sizes_of_the_largest_moments_within_atomic_spheres_μB": {"Mn": 3.99, "Np": 1.18}}, "ground_state": {"method": "r²SCAN+U", "program": "dft", "energy_above_hull_meV_per_atom": 61, "band_gap_eV": 1.38, "band_gap_with_spin_orbit_eV": 1.21, "magnetic_order": "ferromagnetic"}, "notes_on_the_results": {"notes": ["Both edges belong to the majority spin.", "HSE06 with spin–orbit coupling isn't set up here for magnets. The change that the coupling makes in r²SCAN+U would leave a gap of 2.22 eV, but what it does to this partly filled shell there needn't hold in HSE06.", "The remaining notes are on the crystal's structure and ground state.", "The gap depends on the magnetic order: on the k-points of the final runs in r²SCAN+U, an order with opposed spins at +4.4 meV per Mn or Np atom has a gap about 0.3 eV wider than the given order's."]}, "run_times": {"this_property": ["HSE06 single point with band energies, 2 runs (16 atoms, 30 k-points, bands at 4 k-points, spin-polarised): 3.4 to 5.4 min each on 16 vCPUs (AMD EPYC).", "PBEsol+U single point, 2 runs (16 atoms, 12 k-points, spin-polarised): 15 to 21 s each on 4 vCPUs (Intel Xeon).", "PBEsol+U search for the lowest filling of the orbitals (16 atoms, 12 k-points, spin-polarised, light settings): 4.3 min on 4 vCPUs (Intel Xeon).", "Together these used 2.7 vCPU-hours."]}}